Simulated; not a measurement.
{"material": "Ca on 3C-SiC(110)", "family": "contacts to silicon carbide", "design": {"semiconductor": "3C-SiC", "face": "(110)", "contact": "Ca"}, "name": "Ca on 3C-SiC(110)", "semiconductor": "3C-SiC", "semiconductor_face": "(110)", "contact": "Ca", "contact_structure": "fcc", "contact_space_group": "Fm-3m", "spin": "none, so any magnetic order is left out", "terminating_element": null, "segregated_element": null, "method": "Periodic cells of alternating semiconductor and contact, each with two interfaces and its own orientation of the contact, which takes the strain. The learned potential PET-MAD chose each cell's endings and arrangement. Our DFT code then relaxed all but the semiconductor's middle in r²SCAN (PAW, 480 eV). A barrier joins r²SCAN's Fermi level to the bulk's HSE06 band edges through the electrostatic potential in that middle, with spin–orbit coupling in the valence edge. It and the interface energy are means of the cell's two interfaces. The interface energy is against the bulk semiconductor and the strained contact, whose strain energy is the learned potential's, at the chemical potentials given, which are in the middle of any range that is left free, and against the pure element for any added atoms. That with no reservoir has each cell at the potentials that favour it least, of those that the two crystals allow. A relaxation has settled once its forces are under 0.12 eV/Å and the next step promises under 0.03 eV, or once they are under 0.35 eV/Å and two steps have gained under 0.03 eV.", "check_against_measurements": {"summary": "This method failed its comparison with measurements on such contacts. Against 8 published barriers of cleanly laid or reacted contacts on bare 6H-SiC, it was 0.39 eV off (root mean square), and 0.18 eV too high on average. Seven more, on oxygen-covered 3C-SiC, were 0.71 eV too low. Over all 15, the difference between two contacts was 0.51 eV off, which is worse than the 0.41 eV of predicting none, and had the right sign in only 12 of 23 pairs that differ by 0.2 eV or more. Most compounds, and interface energies, are unchecked. The calculated gaps are 0.11 to 0.14 eV under the measured ones in Hara's thesis (Kyoto University). So these values are this method's, and aren't known to be a real contact's.", "properties": {}}, "notes": ["every interface is clean and at 0 K; the search lets the outer 3 to 4 Å of each crystal mix, which for a reactive metal can take up most or all of the contact, as that may be only 11 Å thick", "the search is short and can miss the lowest arrangement, and the barriers have no image lowering or band bending", "the k-mesh is shifted to leave out the zone's centre, so states at a band's very edge aren't sampled; a negative barrier means that the Fermi level lies in the band, and its size is rough", "VASP supplied the band edges' small steps from the k-mesh to the true extrema, and the spin–orbit shift"], "caution": "Some of these results are doubtful; see the notes after them.", "electron_barrier_eV": 0.62, "hole_barrier_eV": 1.6, "hse06_band_gap_eV": 2.22, "interface_energy_J_per_m2": 1.02, "interface_energy_with_no_reservoir_J_per_m2": 1.31, "values_are": "means over the cells", "cells_without_a_result": 0, "barrier_standard_error_eV": 0.27, "barrier_standard_error_is": "from the 0.27 eV by which such a contact's cells usually scatter", "chemical_potentials_against_the_elements_eV": {"Si": -0.36, "C": -0.36, "Ca": 0.0}, "cells": [{"contact_face": "(110)", "contact_strains_percent": [-4.2, -4.2], "area_angstrom2": 40.2, "formula": "C35Ca13Si39", "electron_barrier_eV": 0.62, "hole_barrier_eV": 1.6, "interface_energy_J_per_m2": 1.02, "rough_electron_barriers_at_the_semiconductors_upper_and_lower_faces_from_the_field_in_its_middle_eV": [0.68, 0.56], "k_mesh": [6, 4, 1], "largest_force_eV_per_angstrom": 0.088, "relaxation_settled": true, "thickest_mixed_layer_angstrom": 3.0, "contact_atoms": 13, "contact_atoms_over_3.6_angstrom_from_the_semiconductors": 2, "structure_from_the_learned_potential": {"lattice_angstrom": [[3.079, 4.354, 0.0], [-6.157, 4.354, 0.0], [3.739, -4.976, 32.287]], "species": ["Si", "Ca", "Ca", "Ca", "Si", "C", "Si", "C", "C", "Si", "C", "Si", "Si", "Si", "C", "Si", "C", "Si", "C", "Si", "C", "Si", "C", "Si", "C", "Si", "C", "Si", "C", "Si", "C", "Si", "C", "Si", "C", "Si", "C", "Si", "C", "Si", "C", "Si", "C", "Si", "C", "Si", "C", "Si", "C", "Si", "C", "Si", "C", "Si", "C", "Si", "C", "Si", "C", "Si", "C", "C", "Si", "Si", "Si", "C", "C", "Si", "C", "Si", "C", "C", "Si", "Si", "C", "Si", "Ca", "Ca", "Ca", "Ca", "Si", "Ca", "Ca", "Ca", "Ca", "Ca", "Ca"], "cartesian_positions_angstrom": [[-0.99, 1.27, -10.589], [-4.613, 3.797, -10.87], [-1.278, 4.597, -9.915], [1.526, 2.606, -8.897], [-1.664, 2.156, -8.489], [-3.113, 3.35, -8.546], [-1.742, 6.899, -8.258], [1.555, 5.345, -7.001], [-1.565, 5.481, -6.948], [-3.115, 4.404, -6.975], [-4.588, 5.496, -6.923], [-0.073, 4.346, -6.922], [-6.005, 4.36, -6.889], [-1.535, 6.546, -5.37], [-3.066, 3.263, -5.42], [-4.609, 6.53, -5.412], [-3.076, 7.621, -5.357], [-1.548, 2.15, -5.407], [-0.018, 3.253, -5.398], [-3.079, 4.354, -3.848], [-1.539, 5.442, -3.848], [-6.157, 4.354, -3.848], [-4.618, 5.442, -3.848], [0.0, 4.354, -3.848], [-1.539, 1.088, -3.848], [-1.539, 6.531, -2.309], [-3.079, 3.265, -2.309], [-4.618, 6.531, -2.309], [-3.079, 7.619, -2.309], [-1.539, 2.177, -2.309], [0.0, 3.265, -2.309], [-3.079, 4.354, -0.77], [-1.539, 5.442, -0.77], [-6.157, 4.354, -0.77], [-4.618, 5.442, -0.77], [0.0, 4.354, -0.77], [-1.539, 1.088, -0.77], [-1.539, 6.531, 0.77], [-3.079, 3.265, 0.77], [-4.618, 6.531, 0.77], [-3.079, 7.619, 0.77], [-1.539, 2.177, 0.77], [0.0, 3.265, 0.77], [-3.079, 4.354, 2.309], [-1.539, 5.442, 2.309], [-6.157, 4.354, 2.309], [-4.618, 5.442, 2.309], [0.0, 4.354, 2.309], [-1.539, 1.088, 2.309], [-1.539, 6.531, 3.848], [-3.079, 3.265, 3.848], [-4.618, 6.531, 3.848], [-3.079, 7.619, 3.848], [-1.539, 2.177, 3.848], [0.0, 3.265, 3.848], [-3.082, 4.348, 5.394], [-1.542, 5.44, 5.404], [-6.159, 4.347, 5.403], [-4.615, 5.433, 5.386], [0.006, 4.364, 5.373], [-1.537, 1.097, 5.385], [0.003, 3.266, 6.881], [1.539, 2.182, 6.907], [-1.542, 6.509, 6.962], [-1.53, 2.179, 6.953], [-3.095, 3.257, 6.949], [-3.069, 7.606, 6.966], [0.141, 4.365, 8.402], [-1.51, 1.134, 8.454], [-3.119, 4.37, 8.465], [-4.653, 5.465, 8.488], [-1.514, 5.364, 8.534], [-0.043, 0.035, 8.513], [1.297, 2.58, 9.742], [-3.152, 7.672, 10.084], [-1.758, 6.37, 10.164], [-1.607, 2.529, 10.498], [-4.416, 4.594, 11.239], [1.618, 3.574, 12.493], [-1.194, 5.569, 13.31], [-1.236, 2.232, 13.472], [-2.225, 3.036, 16.142], [0.966, 0.794, 14.876], [-1.451, 5.774, 18.941], [1.314, 3.827, 17.039], [1.374, 0.517, 18.585], [-1.354, 2.432, 19.926]]}, "structure_relaxed_in_r2scan": {"lattice_angstrom": [[3.079, 4.354, 0.0], [-6.157, 4.354, 0.0], [3.851, -4.993, 32.322]], "species": ["Si", "Ca", "Ca", "Ca", "Si", "C", "Si", "C", "C", "Si", "C", "Si", "Si", "Si", "C", "Si", "C", "Si", "C", "Si", "C", "Si", "C", "Si", "C", "Si", "C", "Si", "C", "Si", "C", "Si", "C", "Si", "C", "Si", "C", "Si", "C", "Si", "C", "Si", "C", "Si", "C", "Si", "C", "Si", "C", "Si", "C", "Si", "C", "Si", "C", "Si", "C", "Si", "C", "Si", "C", "C", "Si", "Si", "Si", "C", "C", "Si", "C", "Si", "C", "C", "Si", "Si", "C", "Si", "Ca", "Ca", "Ca", "Ca", "Si", "Ca", "Ca", "Ca", "Ca", "Ca", "Ca"], "cartesian_positions_angstrom": [[-0.959, 1.313, -10.58], [-4.6, 3.803, -10.831], [-1.274, 4.612, -9.941], [1.549, 2.626, -8.879], [-1.636, 2.204, -8.462], [-3.112, 3.362, -8.543], [-1.728, 6.9, -8.257], [1.545, 5.344, -7.014], [-1.567, 5.501, -6.947], [-3.114, 4.42, -6.973], [-4.594, 5.501, -6.918], [-0.098, 4.342, -6.931], [-6.012, 4.363, -6.895], [-1.537, 6.55, -5.367], [-3.066, 3.267, -5.419], [-4.61, 6.533, -5.408], [-3.08, 7.627, -5.359], [-1.551, 2.151, -5.4], [-0.021, 3.254, -5.399], [-3.079, 4.354, -3.848], [-1.539, 5.442, -3.848], [-6.157, 4.354, -3.848], [-4.618, 5.442, -3.848], [0.0, 4.354, -3.848], [-1.539, 1.088, -3.848], [-1.539, 6.531, -2.309], [-3.079, 3.265, -2.309], [-4.618, 6.531, -2.309], [-3.079, 7.619, -2.309], [-1.539, 2.177, -2.309], [0.0, 3.265, -2.309], [-3.079, 4.354, -0.77], [-1.539, 5.442, -0.77], [-6.157, 4.354, -0.77], [-4.618, 5.442, -0.77], [0.0, 4.354, -0.77], [-1.539, 1.088, -0.77], [-1.539, 6.531, 0.77], [-3.079, 3.265, 0.77], [-4.618, 6.531, 0.77], [-3.079, 7.619, 0.77], [-1.539, 2.177, 0.77], [0.0, 3.265, 0.77], [-3.079, 4.354, 2.309], [-1.539, 5.442, 2.309], [-6.157, 4.354, 2.309], [-4.618, 5.442, 2.309], [0.0, 4.354, 2.309], [-1.539, 1.088, 2.309], [-1.539, 6.531, 3.848], [-3.079, 3.265, 3.848], [-4.618, 6.531, 3.848], [-3.079, 7.619, 3.848], [-1.539, 2.177, 3.848], [0.0, 3.265, 3.848], [-3.087, 4.348, 5.388], [-1.544, 5.432, 5.399], [-6.156, 4.354, 5.4], [-4.614, 5.44, 5.387], [0.006, 4.36, 5.374], [-1.539, 1.096, 5.385], [0.003, 3.273, 6.883], [1.543, 2.195, 6.907], [-1.547, 6.5, 6.951], [-1.527, 2.182, 6.95], [-3.1, 3.25, 6.939], [-3.062, 7.617, 6.96], [0.146, 4.363, 8.416], [-1.513, 1.147, 8.459], [-3.16, 4.351, 8.454], [-4.645, 5.495, 8.486], [-1.53, 5.338, 8.548], [-0.037, 0.059, 8.513], [1.342, 2.572, 9.774], [-3.115, 7.7, 10.075], [-1.624, 6.49, 10.069], [-1.536, 2.595, 10.473], [-4.416, 4.612, 11.288], [1.584, 3.686, 12.415], [-1.201, 5.727, 13.409], [-1.298, 2.446, 13.462], [-2.152, 3.107, 16.202], [0.932, 0.907, 14.822], [-1.325, 5.793, 19.012], [1.475, 3.797, 17.126], [1.513, 0.506, 18.615], [-1.192, 2.418, 19.957]]}}], "notes_on_the_results": {"notes": ["in its cell the two crystals have mixed, so the interface isn't abrupt: the barrier there is that of the mixed layer found, and not of the contact's own crystal and face, and the interface energy includes the heat of that reaction, as far as this thin cell and short search let it go", "the search could add or remove atoms at the chemical potentials given, as if from a reservoir, and the interface energy includes what that gained; had the two crystals been their only source, with pure elements left over, the same cells would give 1.31 J/m², or less if those elements reacted in turn", "in cell 1 the thin contact has sheared, changed its structure or lost its order, as most atoms in its middle have left its crystal's sites, and the interface energy includes what that gained"]}, "run_times": ["structure search with the learned potential PET-MAD (87 atoms): 401 s on 16 vCPUs (AMD EPYC).", "r²SCAN relaxation in our DFT code (87 atoms): 108 s on 16 vCPUs (AMD EPYC).", "r²SCAN single point in our DFT code (87 atoms): 143 s on 16 vCPUs (AMD EPYC)."]}